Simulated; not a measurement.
{"formula": "C28H30N4NiO8", "space_group": "P-1", "property": "orbital make-up of the electronic states", "method": {"name": "r²SCAN+rVV10, with Löwdin's projections of the states", "program": "our DFT code", "known_error": "In our tests on 61 crystals, our DFT code and VASP agreed within 0.05 eV on a centre and 1 point on a share nine times in ten, but another choice of orbitals often changes a share by 10 to 60% of itself, and typically moves a centre by 0.1 eV, or by 0.3 for an early metal's d and 0.7 for a metal's p."}, "notes": ["Our DFT code projects the states on free atoms' orbitals, made orthogonal by Löwdin's method, and our own script averages over energy, so counts and shares are approximate.", "A shell's centre is the mean energy of the middle 80% of its filled states, over all its element's atoms, and its marks are the means around their 10% and 90% points. Its count includes its share of the bonds, so a formally empty shell has one too.", "Energies are from the valence-band top, and states are counted down to −12 eV. A shell may have gaps between its marks, so its centre is a mean and needn't be a level. Weight in a distant band can pull a mark far out, and the centre too.", "The shares of the highest filled and the lowest empty state are means over any states that are degenerate with them. Those within 0.3 eV can differ, since a flatter band nearby can outweigh that state.", "The rest of the states lies in shells that aren't named, such as most elements' outer s, or in no orbital, as between the atoms. Most metals' empty p shells aren't projected on, so their neighbours' counts and shares take in part of that weight.", "The remaining notes are on the crystal's structure and ground state.", "Without a U, the gap in r²SCAN+rVV10 of a compound with moments on an open d shell can be several times too narrow.", "r²SCAN+rVV10 can choose the wrong magnetic order, or give one to a crystal that really has none."], "caution": "Some of these results are doubtful; see the notes after them.", "values": {"filled_shells": {"N 2p": {"electrons_per_atom": 3.7, "centre_eV": -5.63, "lower_mark_eV": -10.1, "upper_mark_eV": -2.1}, "H 1s": {"electrons_per_atom": 0.6, "centre_eV": -6.46, "lower_mark_eV": -10.1, "upper_mark_eV": -3.5}, "Ni 3d": {"electrons_per_atom": 8.3, "centre_eV": -1.46, "lower_mark_eV": -4.4, "upper_mark_eV": -0.4}, "C 2p": {"electrons_per_atom": 2.7, "centre_eV": -5.36, "lower_mark_eV": -9.6, "upper_mark_eV": -1.7}, "O 2p": {"electrons_per_atom": 4.8, "centre_eV": -4.08, "lower_mark_eV": -8.1, "upper_mark_eV": -1.5}}, "shares_within_0.3_eV_of_the_valence_band_top_percent": {"Ni 3d": 38, "O 2p": 25, "N 2p": 18, "C 2p": 9, "H 1s": 2, "the rest": 8}, "shares_within_0.3_eV_of_the_conduction_band_bottom_percent": {"C 2p": 72, "N 2p": 16, "O 2p": 7, "H 1s": 1, "the rest": 4}, "shares_of_the_highest_filled_state_percent": {"Ni 3d": 37, "O 2p": 25, "N 2p": 18, "C 2p": 10, "H 1s": 2, "the rest": 8}, "shares_of_the_lowest_empty_state_percent": {"C 2p": 72, "N 2p": 17, "O 2p": 6, "the rest": 4}, "other_spins_edge_below_the_valence_band_top_eV": 0.49, "other_spins_edge_above_the_conduction_band_bottom_eV": 0.0, "top_and_bottom_have_opposite_spins": false}, "structure": {"cell": {"a": 7.703, "b": 9.603, "c": 9.611, "alpha": 77.8, "beta": 85.56, "gamma": 71.1}, "sites": [["N", "2i", 0.0041, 0.7835, 0.0836], ["N", "2i", 0.3428, 0.5617, 0.8514], ["H", "2i", 0.0205, 0.8276, 0.4818], ["H", "2i", 0.0211, 0.6096, 0.7393], ["H", "2i", 0.1726, 0.25, 0.6605], ["H", "2i", 0.2221, 0.8953, 0.8297], ["H", "2i", 0.2487, 0.4643, 0.2956], ["H", "2i", 0.2496, 0.1728, 1.002], ["H", "2i", 0.2552, 0.722, 0.1792], ["H", "2i", 0.2413, 0.6474, 0.7955], ["H", "2i", 0.3561, 0.848, 0.9604], ["H", "2i", 0.3508, 0.7396, 0.4512], ["H", "2i", 0.4179, 0.0769, 0.215], ["H", "2i", 0.3928, 0.839, 0.6449], ["H", "2i", 0.4414, 0.5916, 0.8916], ["H", "2i", 0.4468, 0.3872, 0.6068], ["H", "2i", 0.464, 0.7969, 0.2934], ["Ni", "1a", 0, 0, 0], ["C", "2i", 0.0157, 0.4992, 0.7905], ["C", "2i", 0.0607, 0.0885, 0.2648], ["C", "2i", 0.1173, 0.1703, 0.4826], ["C", "2i", 0.136, 0.5418, 0.2301], ["C", "2i", 0.1408, 0.6841, 0.1653], ["C", "2i", 0.1415, 0.2562, 0.9364], ["C", "2i", 0.1576, 0.3965, 0.8759], ["C", "2i", 0.1847, 0.1216, 0.3559], ["C", "2i", 0.225, 0.2153, 0.5613], ["C", "2i", 0.3251, 0.4281, 0.9096], ["C", "2i", 0.3627, 0.117, 0.3115], ["C", "2i", 0.4011, 0.2165, 0.5145], ["C", "2i", 0.4685, 0.1657, 0.3893], ["C", "2i", 0.4854, 0.7302, 0.4016], ["O", "2i", 0.1098, 0.8461, 0.7231], ["O", "2i", 0.131, 0.0027, 0.1779], ["O", "2i", 0.2604, 0.932, 0.9086], ["O", "2i", 0.4424, 0.3311, 0.9909]], "relaxed_in": "r²SCAN+rVV10", "starting_structure": "a measured one from the Crystallography Open Database"}, "ground_state": {"method": "r²SCAN+rVV10", "program": "our DFT code", "energy_above_hull_meV_per_atom": 142, "magnetic_order": "ferromagnetic", "kind_of_order_is_decided_in_this_method": false}, "notes_on_the_results": {"notes": ["What a shell has below the lowest energy that is counted, as in the 2s bands of N, O and F, is left out, so its count can be short. That limit may run through a band here, so the marks and centres of N 2p and H 1s may depend on it.", "The remaining notes are on the crystal's structure and ground state.", "The magnetic order is undecided, since the lowest states are too close to rank with confidence. The spins lie 7.7 Å or more apart and hardly couple, so they would be paramagnetic at all but the lowest temperatures."]}, "run_times": {"this_property": ["Our DFT code, r²SCAN+rVV10 single point with density of states (71 atoms, 36 k-points, 336-point k-mesh for the density of states, spin-polarised): 4.4 min on 16 vCPUs (AMD EPYC)."]}}